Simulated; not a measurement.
{"formula": "TlZnInBr4", "space_group": "P2_1/m", "property": "band gap", "method": {"name": "HSE06, without phonons or spin–orbit coupling, but for the values that name the coupling", "program": "dft", "known_error": "In our tests on ten halides of Tl or Pb, HSE06 without spin–orbit coupling missed the measured gap by 0.3 eV on average, either way."}, "notes": ["HSE06's band edges were sought on its k-mesh, at points where the ground state's bands lie at or near their edges, and where its own levels pointed to a narrower gap. So a place that symmetry doesn't fix is usually taken from those bands, and is only rough.", "The change that spin–orbit coupling makes to the gap is from HSE06 made self-consistent with it.", "In our tests on five halides of Tl or Pb, HSE06's gap with the coupling was 0.4 to 1.0 eV narrower than the measured one.", "Coordinates of k are in the reciprocal axes of the conventional cell."], "structure": {"cell": {"a": 6.914, "b": 7.256, "c": 9.336, "beta": 109.62}, "sites": [["Tl", "2e", 0.1979, 0.25, 0.0363], ["Zn", "2e", 0.7965, 0.25, 0.2167], ["In", "2e", 0.2833, 0.25, 0.5795], ["Br", "2e", 0.5691, 0.25, 0.3598], ["Br", "2e", 0.6283, 0.25, 0.9458], ["Br", "4f", -0.0295, 0.0075, 0.7121]], "relaxed_in": "r²SCAN+rVV10", "starting_structure": "a calculated one from the Alexandria database"}, "values": {"band_gap_eV": 3.65, "gap_type": "indirect", "valence_top_at": "zone-boundary point k = (0, 0.5, 0.5)", "conduction_bottom_at": "near k = (0.49, 0.33, 0)", "least_direct_gap_eV": 3.75, "least_direct_gap_at": "near k = (0.49, 0.29, 0)", "band_gap_with_spin_orbit_eV": 3.42, "least_direct_gap_with_spin_orbit_eV": 3.51}, "ground_state": {"method": "r²SCAN+rVV10", "program": "dft", "energy_above_hull_meV_per_atom": 4, "band_gap_eV": 3.16, "band_gap_with_spin_orbit_eV": 2.92, "magnetic_order": "none"}, "run_times": {"this_property": ["HSE06 single point with band energies, 2 runs (14 atoms): 17 s (12 k-points, bands at 4 k-points) and 46 s (18 k-points, bands at 10 k-points) on 16 vCPUs (Intel Xeon).", "HSE06+SOC single point with band energies (14 atoms, 12 k-points, bands at 4 k-points): 98 s on 32 vCPUs (Intel Xeon).", "Together these used 69 vCPU-minutes."]}}